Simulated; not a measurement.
{"formula": "Y2Hf2Sn2N", "space_group": "I4/mmm", "property": "electric field gradients and quadrupole couplings", "method": {"name": "r²SCAN", "program": "dft", "known_error": "In our tests on 74 crystals, 83 quadrupole couplings of various elements lay typically 10% from the measured ones, and within 25% four times in five, though small ones can be far off."}, "notes": ["The gradients are for atoms at rest. Vzz is the tensor's principal value of largest size. A coupling is the size of eQVzz/h, for the isotope's tabulated quadrupole moment Q (Stone, IAEA, INDC(NDS)-0833, 2021).", "Spin–orbit coupling is left out, which can move the gradients at and beside Hf and Sn. In our tests it moved some heavy elements' by next to nothing, and Bi's in Bi₂Se₃ by over half."], "caution": "Some of these results are doubtful; see the notes after them.", "values": {"sites": {"Y": {"Vzz_1e21_V_per_m2": -3.49, "asymmetry": 0.0}, "Hf": {"Vzz_1e21_V_per_m2": -39.9, "asymmetry": 0.08, "isotope": "177Hf", "quadrupole_coupling_size_MHz": 3253, "highest_NQR_line_MHz": 697}, "Sn": {"Vzz_1e21_V_per_m2": -2.56, "asymmetry": 0.0}, "N": {"Vzz_1e21_V_per_m2": 3.29, "asymmetry": 0.0, "Vzz_axis": "along c", "isotope": "14N", "quadrupole_coupling_size_MHz": 1.62, "highest_NQR_line_MHz": 1.22}}}, "structure": {"cell": {"a": 4.389, "c": 16.045}, "sites": [["Y", "4e", 0, 0, 0.1649], ["Hf", "4c", 0, 0.5, 0], ["Sn", "4e", 0, 0, 0.3644], ["N", "2a", 0, 0, 0]], "relaxed_in": "r²SCAN", "starting_structure": "a calculated one from the Alexandria database"}, "ground_state": {"method": "r²SCAN", "program": "dft", "energy_above_hull_meV_per_atom": 38, "magnetic_order": "none"}, "notes_on_the_results": {"notes": ["By Löwdin's projections, N's p orbital along the axis of Vzz holds 1.33 electrons, and the two across it 1.44 each on average. These counts move charge from anions to cations, so they compare only between sites with like neighbours, and to about 0.03 electron. In our tests an imbalance of under 0.2 electron followed the gradient poorly.", "At Y, Hf and Sn, a coarser mesh of k-points may change the gradient by up to a quarter, or by 0.04 × 10²¹ V/m² where it is small."]}, "run_times": {"this_property": ["r²SCAN single point with electric field gradients (7 atoms, 2,700 k-points): 14 s on 16 vCPUs (AMD EPYC).", "r²SCAN single point with electric field gradients (7 atoms, 1,200 k-points): 23 s on 4 vCPUs (AMD EPYC).", "r²SCAN single point (7 atoms, 576 k-points): 17 s on 4 vCPUs (AMD EPYC).", "Together these used 6.4 vCPU-minutes."]}}